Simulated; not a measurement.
{"formula": "La2Ge2Si", "space_group": "C2/m", "property": "optical response and colour of a metal", "method": {"name": "r²SCAN", "program": "dft", "known_error": "In our tests on 21 metals, its reflectance near 633 nm missed the measured one by 4 percentage points in the median, but by 19 to 28 in copper, TiN and AuAl₂, and in an earlier test by 38 in VN."}, "notes": ["The spectrum is that of independent particles, without local fields or spin–orbit coupling. The free electrons' damping isn't calculated, but taken as 0.1 eV. The transitions between bands are smeared by 0.1 eV, and their lifetimes, which would smooth peaks and dips, are left out.", "A reflectance is a flat surface's at normal incidence, and the colour is that of its mirror reflection in daylight. They and ε are means over polarisations. The film is free-standing and has that mean ε, and the sunlight is AM1.5G. The sphere is far smaller than the wavelength, and a value for a range is a mean over photon energy.", "r²SCAN misplaces the f levels of La, so the transitions from or to them are unreliable.", "The lowest plasmon is taken as the first energy at which ε₁ rises through zero with an ε₂ under 2, or under 5 if that zero is sharp. The strongest peak of energy loss can lie far higher. Over 8 eV ε₁ often grazes zero, so the plasmon can be many eV wide, and another zero could have counted. Its energy hasn't been tested against measurement."], "structure": {"cell": {"a": 11.35, "b": 4.325, "c": 10.781, "beta": 110.82}, "sites": [["La", "4i", 0.0889, 0, 0.4016], ["La", "4i", 0.3005, 0, 0.8609], ["Ge", "4i", 0.0511, 0, 0.9147], ["Ge", "4i", 0.3456, 0, 0.3596], ["Si", "4i", 0.4452, 0, 0.1959]], "relaxed_in": "r²SCAN", "starting_structure": "a calculated one from the Alexandria database"}, "values": {"unscreened_plasma_energy_of_free_electrons_eV": 3.09, "least_unscreened_plasma_energy_over_polarisations_eV": 2.1, "polarisation_of_plasmon_and_onset": "in the direction in which the crystal conducts best", "lowest_plasmon_eV": 13.72, "interband_onset_eV": null, "reflectance_percent": {"450 nm": 47, "550 nm": 50, "633 nm": 52, "650 nm": 52}, "permittivity_at_633_nm": {"ε1": 0.95, "ε2": 19}, "interband_ε2": {"0.5 eV": 47, "0.75 eV": 36, "1 eV": 29, "1.25 eV": 25, "1.5 eV": 25, "2 eV": 18, "3 eV": 14, "5 eV": 9.0}, "colour_CIELAB": {"L*": 76, "a*": 0, "b*": 3, "C*": 3}, "sunlight_absorbed_by_an_opaque_piece_percent": 46, "daylight_through_a_10_nm_film_percent": 26, "width_of_hyperbolic_range_eV": 0.0, "absorption_of_a_small_sphere_in_water_um2_per_um3": {"400 to 700 nm": 15, "700 to 1350 nm": 5.3}, "mean_interband_ε2_from_800_to_2500_nm": 31}, "ground_state": {"method": "r²SCAN", "program": "dft", "energy_above_hull_meV_per_atom": 38, "magnetic_order": "none"}, "notes_on_the_results": {"notes": ["The free electrons' plasma energy is 3.09 eV (3.9 along b, 3.1 at 8° from a and 2.1 nearly perpendicular to the ab plane). The plasmon is given for light polarised in the direction in which the crystal conducts best. That polarisation's ε₁ first rises through zero at 1.19 eV, but with an ε₂ of 27 that is too damped to count as a plasmon. The lowest zero that is sharp, or has little loss, is the plasmon at 13.72 eV.", "For light polarised in the direction in which the crystal conducts best, the ε₂ of the transitions between bands is already over 1 at 0.3 eV, the lowest energy that is looked at, so no onset is given. A clear window, in which it stays under 1 just above the plasmon, is looked for only where the plasmon lies under 5 eV.", "At 633 nm, by axis, ε is −2.1 + 20i along b, 2.1 + 17i along a and 2.9 + 20i perpendicular to the ab plane. Depending on the polarisation, the reflectance runs from 47 to 55%, a contrast of 9 points by the unrounded values.", "The absorption of a small sphere of it in water has no strong, clear peak between 0.5 and 5 eV, but rises to 58 μm² per μm³ by 5 eV. The sphere's plasmon needs ε₁ near −3.5 and a small ε₂.", "From 2.88 eV to 4.53 eV, ε₁ is negative for one polarisation and positive for another, and that is the widest of several such stretches. But to count as hyperbolic it has to be larger in size than ε₂ in both, and no such range is 0.05 eV wide. Within that stretch it comes nearest at 4.04 eV, where ε is −3.3 + 16i at 18° from c and 2.4 + 11i at 39° from a."]}, "run_times": {"this_property": ["r²SCAN single point with independent-particle optics (10 atoms, 240 k-points, 120-point k-mesh for the optics, 173 bands, k·p interpolation between the k-points): 72 s on 16 vCPUs (Intel Xeon)."]}}